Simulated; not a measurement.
{"molecule": "IrO2Cl", "what": "The cross section and rate for the ionisation of chlorodioxoiridium by electrons, with its polarisability, in the gas", "formula": "ClIrO2", "about": "Each species is calculated as one molecule in vacuum, in its lowest form found. Molecules are chosen to fill series, and some have never been made.", "series": ["The ions of MO2Cl, in the gas", "The ions of IrO2X, in the gas", "The ions of IrOₙCl, in the gas", "The ions of IrO2Clₙ, in the gas"], "method": {"structure": "The lowest form found of the neutral, a singlet, from starts that the learned potential OrbMol-v2 proposed. It was relaxed in ωB97X-D3(BJ), in PySCF.", "cross_section": "The binary-encounter-Bethe (BEB) model of Kim and Rudd (Phys. Rev. A 50, 3954), a formula with no fitted constant, on the binding and kinetic energies of Hartree–Fock orbitals from PySCF 2.15.1. Those are in def2-TZVP. The level with the largest share (94%) of the orbital that ωB97X-D3(BJ)'s ion lacks is moved to ωB97M-V's vertical ionisation energy, as is any that lies above that, and the others keep Hartree–Fock's energies, which are often too deep. The rates depend strongly on those levels, so they're rougher than the peak. It's the total over all the ions that a collision gives, but leaves out excitation followed by autoionisation. Orbitals of like energies are listed together. Atoms beyond Ne have that basis uncontracted, and SBKJC core potentials, after Huo and Kim (Chem. Phys. Lett. 319, 576). Ionisation from those cores is left out.", "on_G₀W₀'s_levels": "The same sum, on ωB97X-D3(BJ)'s orbitals in that basis, with their binding energies from PySCF's G₀W₀ (density-fitted, by analytic continuation), and with no level moved. Each estimates a band of the photoelectron spectrum, without spin–orbit coupling, though beyond about 20 eV a real band often breaks up into satellites. Levels that DFT puts deeper than 40 eV only keep DFT's energies, and are marked so. A level's make-up is Löwdin's, in the free atoms' orbitals.", "dipole_and_polarisability": "ωB97M-V without its VV10 term, in PySCF, with all electrons in x2c-TZVPPall and diffuse functions. The polarisability is the electronic part alone, from the dipole in small static fields."}, "checks_against_measurements": ["On 1 measured peak cross section of a transition metal's compound, BEB on Hartree–Fock's levels is off by 0.30 Å² (2.0%), but that is too few to judge. BEB on G₀W₀'s levels is off by 9.7%.", "The rates, and the cross sections away from the peak, aren't checked.", "On 23 measured first photoelectron bands of transition metals' compounds (mostly closed shells), G₀W₀ is off by a mean of 0.25 eV (2.6%) and at most 0.7 eV, which passes the limit of 5% that was set beforehand. Their deeper levels aren't checked.", "On 16 measured polarisabilities (of hydrides, halides, three metallocenes and OsO4), ωB97M-V is off by a mean of 0.31 Å³ (3.6%), which passes the limit of 6% that was set beforehand, as do its trends. It had no case like this one, so this counts as unchecked."], "doubts": ["Some of these results are doubtful; see the notes after them."], "vertical_ionisation_energy_eV": {"ωB97M-V": 10.74, "PBE0-D3(BJ)": 10.54, "r²SCAN-D4": 10.25, "B2GP-PLYP-D3(BJ)": 11.35, "CCSD(T)": 10.52}, "Hartree–Fock_orbitals_[binding_eV,kinetic_eV,electrons]": [[12.0, 49.3, 2, "moved to the ionisation energy"], [13.3, 51.2, 2], [13.4, 28.7, 2], [14.3, 42.0, 2], [14.7, 44.7, 2], [15.2, 64.9, 2], [17.1, 54.3, 2], [17.2, 47.4, 2], [18.0, 54.0, 2], [19.1, 58.5, 2], [20.0, 64.8, 2], [30.3, 16.0, 2], [35.7, 84.7, 2], [37.5, 78.2, 2], [71.9, 60.8, 4], [73.0, 59.8, 2], [120.0, 46.1, 2], [562.4, 794.7, 4]], "BEB_cross_section_Å²": {"12 eV": 0.107, "15 eV": 0.611, "20 eV": 2.36, "30 eV": 5.43, "50 eV": 8.32, "70 eV": 9.22, "100 eV": 9.37, "200 eV": 7.94, "500 eV": 4.92, "1000 eV": 3.05}, "its_peak": {"eV": 90, "Å²": 9.4}, "BEB_rate_coefficient_for_Maxwellian_electrons_m³_per_s": {"kT = 2 eV": {"value": 9.6e-17, "with_the_methods'_highest_and_lowest_ionisation_energies": [7.9e-17, 1.2e-16]}, "kT = 3 eV": {"value": 1e-15, "with_the_methods'_highest_and_lowest_ionisation_energies": [9.1e-16, 1.1e-15]}, "kT = 5 eV": {"value": 8.4e-15, "with_the_methods'_highest_and_lowest_ionisation_energies": [7.9e-15, 8.9e-15]}, "kT = 10 eV": {"value": 5.3e-14, "with_the_methods'_highest_and_lowest_ionisation_energies": [5.1e-14, 5.4e-14]}}, "on_G₀W₀'s_levels": {"G₀W₀_levels_[binding_eV,kinetic_eV,electrons,make-up]": [[10.5, 52.4, 2, "42% Cl 3p, 38% Ir 5d"], [11.4, 50.7, 2, "60% Ir 5d, 20% Ir 6s"], [12.4, 31.6, 2, "83% Cl 3p"], [13.1, 42.0, 2, "48% O 2p, 46% Cl 3p"], [13.4, 65.7, 2, "89% O 2p"], [13.5, 48.5, 2, "60% O 2p, 35% Cl 3p"], [14.5, 52.6, 2, "58% Ir 5d, 30% O 2p"], [15.3, 46.3, 2, "33% Cl 3p, 32% Ir 5d"], [16.1, 55.9, 2, "52% O 2p, 48% Ir 5d"], [16.9, 58.8, 2, "46% O 2p, 43% Ir 5d"], [17.2, 64.2, 2, "53% O 2p, 32% Ir 5d"], [25.7, 16.2, 2, "90% Cl 3s"], [29.9, 86.2, 2, "89% O 2s"], [31.4, 79.3, 2, "74% O 2s"], [63.5, 61.0, 4, "99% Ir 5p", "DFT's"], [65.5, 60.1, 2, "96% Ir 5p", "DFT's"], [107.4, 46.9, 2, "98% Ir 5s", "DFT's"], [525.7, 793.9, 4, "100% O 1s", "DFT's"]], "BEB_cross_section_Å²": {"12 eV": 0.169, "15 eV": 1.13, "20 eV": 3.52, "30 eV": 7.02, "50 eV": 10.2, "70 eV": 11.1, "100 eV": 11.1, "200 eV": 9.24, "500 eV": 5.65, "1000 eV": 3.49}, "its_peak": {"eV": 84, "Å²": 11.2}, "BEB_rate_coefficient_for_Maxwellian_electrons_m³_per_s": {"kT = 2 eV": 1.6e-16, "kT = 3 eV": 1.6e-15, "kT = 5 eV": 1.2e-14, "kT = 10 eV": 6.9e-14}, "agreement": "Its first level, at 10.53 eV, is 2% below ωB97M-V's vertical ionisation energy without its spin–orbit shift. Its peak is 19% above that on Hartree–Fock's levels, and its rate at kT = 3 eV is 57% above theirs."}, "in_ωB97M-V": {"dipole_moment_D": 0.31, "mean_polarisability_Å³": 8.27}, "atoms_in_ωB97X-D3(BJ)_Å": "Ir 0.000 0.000 0.000; O 0.719 -1.179 -0.930; O -0.167 1.656 0.005; Cl -1.035 -0.896 1.739", "notes_on_the_results": {"doubts": ["The double hybrid lies 0.61 eV outside the other functionals' range for the vertical ionisation energy. Either side may be wrong, as where one determinant describes a species badly.", "In the reference determinant of B2GP-PLYP-D3(BJ), IrO2Cl⁺ at the neutral's structure is a mixture of spins (⟨S²⟩ is 0.96, against 0.75 for a pure doublet), which makes B2GP-PLYP-D3(BJ) less sure."]}, "run_times": ["ωB97X-D3(BJ) relaxations of a neutral species, with its vibrations, and its single points in four functionals and with spin–orbit coupling, and its ions at that structure, its Hartree–Fock orbitals and its dipole in small fields, in PySCF (4 atoms): 1,108 s on 4 vCPUs (AMD EPYC).", "a repeat of a neutral's Hartree–Fock orbitals, in PySCF (4 atoms): 21 s on 16 vCPUs (AMD EPYC).", "ωB97X-D3(BJ) single points of a neutral and its cation, with the neutral's Hartree–Fock orbitals and G0W0 levels, in PySCF (4 atoms): 25 s on 4 vCPUs (AMD EPYC)."]}